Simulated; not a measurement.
{"material": "LaGaO₃/NaNbO₃ on LaGaO₃(001)", "family": "junctions of perovskite oxides", "design": {"substrate": "LaGaO3", "face": "001", "first": "LaGaO3", "second": "NaNbO3"}, "junction": "LaGaO₃/NaNbO₃ on LaGaO₃(001)", "structure": "perovskite", "substrate": "LaGaO₃", "face": "(001)", "method": {"program": "dft", "version": "0.2.0 for most permittivities and relaxations of superlattices", "settings": "PAW at 520 eV. Each layer is relaxed in r²SCAN as a strained bulk crystal. Its band edges are those of a dielectric-dependent hybrid, which is PBE0 with its share of exact exchange set once to the inverse of the layer's electronic permittivity in r²SCAN. r²SCAN adds the shifts from a finer k-mesh and from spin–orbit coupling. The potentials at the atoms of an r²SCAN superlattice line up the two layers, whose middles are held while the interfaces relax, and the barriers are the mean of its two interfaces'."}, "check_against_measurements": {"summary": "The barrier for holes was compared with five measured junctions (Schafranek et al., 2011; Treske et al., 2015; Baniecki et al., 2017; Kim et al., 2019; Hoffmann et al., 2026), which are too few for a verdict. Two of the five are photoemission values that their authors think 0.3 and 0.4 eV too small, and two more junctions were left out since laboratories disagree. Its mean error was 0.58 eV in a value, more than the measured values' mean size of 0.34 eV, and 0.43 eV in a change between two junctions, which beats predicting no change (0.73 eV) only through one of the five. Two barriers calculated as 1.1 eV were measured as 0.16 and 0.30 eV, and one calculated as −0.54 eV as 0.15 eV. HSE06, which hadn't been chosen beforehand, did better on the same five, with 0.37 eV in a value and 0.16 eV in a change. The barrier for electrons did worse than predicting no change, with a mean error of 1.2 eV on six junctions, whose values were derived from valence offsets and gaps, or from tunnelling fits that their authors call underestimates (Kim et al., 2017 and 2019; Cho et al., 2021). Alloys and the gaps are unchecked.", "properties": {"barrier for holes": {"bar": "missed, with too few cases, an error in a change of 0.43 eV, against a bar of 0.35 and 0.73 for predicting no change, and an error in a value of 0.58 eV, against a bar of 0.17", "least_change_taken_as_resolved": "0.75 eV"}}, "failed": {"barrier for electrons": "an error in a change of 0.83 eV, against a bar of 0.13 and 0.27 for predicting no change"}}, "warnings": "An alloy is one small ordered cell, the interfaces are undoped, and the atoms don't vibrate. Whether a layer could be grown, or would relax its strain, separate or take another structure, is untested. Each bulk layer keeps a centre of inversion, so a ferroelectric is calculated unpolarised. The superlattice's free planes can polarise. In five junctions with a titanate, barring their moves in the plane changed the r²SCAN line-up by up to 0.05 eV. Relaxed in the DFT code's r²SCAN, eleven alloys' lattice constants lay from 0.1% below to 0.8% above the interpolated ones, so an alloy's strains can be out by that much. Two B cations in equal amounts are in rock-salt order, whose gap may be far from a random alloy's. The layers share an AO plane at one interface and a BO₂ plane at the other, and the barriers are the mean of the two. Those planes leave no charge even where the cations' valences differ, so any electron gas is left out.", "definitions": "The barrier for electrons is the second layer's conduction edge less the first's, and that for holes is the first's valence edge less the second's. Of the four methods, the last is the result, and the only one that the check against measurements speaks of. The substrate only sets the lattice in the plane. Strain is positive under tension, against a lattice that in an alloy is interpolated linearly between calculated ones.", "barriers_from_the_first_layer_into_the_second_eV": {"r²SCAN": {"electrons": -2.204, "holes": 0.288}, "HSE06": {"electrons": -2.268, "holes": 0.229}, "dielectric-dependent hybrid": {"electrons": -2.301, "holes": 0.016}, "that hybrid with spin–orbit coupling": {"electrons": -2.322, "holes": 0.019}}, "calculated_alignment": "between straddling and staggered, as one barrier is under 0.1 eV", "layers": [{"material": "LaGaO₃", "is_an_ordered_model_of_an_alloy": false, "strains_along_the_cell_vectors_in_the_plane_percent": [0.0, 0.0], "principal_strains_in_the_plane_percent": [0.0, 0.0], "strain_along_the_growth_percent": -0.03, "mean_bonds_A": {"Ga–O": 1.98}, "mean_B_O_B_angles_degrees": {"in the plane": 159.9, "across the plane": 157.8}, "electronic_permittivity_r2scan": 4.63, "share_of_exact_exchange": 0.216, "orbitals_of_the_edges_r2scan": {"valence": {"O 2p": 0.931, "La 5p": 0.015, "La 5d": 0.041, "La 4f": 0.008}, "conduction": {"O 2s": 0.252, "O 2p": 0.09, "Ga 4s": 0.513, "La 5s": 0.013, "La 6s": 0.073, "La 5d": 0.049, "La 4f": 0.009}}, "gap_eV": {"r²SCAN": 4.402, "HSE06": 5.435, "dielectric-dependent hybrid": 5.822, "that hybrid with spin–orbit coupling": 5.822}, "structure_before_relaxing_A": {"symbols": ["O", "O", "O", "O", "O", "O", "O", "O", "O", "O", "O", "O", "Ga", "Ga", "Ga", "Ga", "La", "La", "La", "La"], "cell": [[5.509, 0.0, 0.0], [0.0, 5.509, 0.0], [0.0, 0.0, 7.79]], "positions": [[1.239525, 1.514975, -0.194773], [3.994025, 1.239525, 0.194773], [1.514975, 4.269475, -0.194773], [4.269475, 3.994025, 0.194773], [0.275418, 0.0, 1.9475], [2.479082, 2.7545, 1.9475], [1.239525, 1.514975, 4.089773], [3.994025, 1.239525, 3.700227], [1.514975, 4.269475, 4.089773], [4.269475, 3.994025, 3.700227], [-0.275418, 0.0, 5.8425], [3.029918, 2.7545, 5.8425], [0.0, 0.0, 0.0], [2.7545, 2.7545, 0.0], [0.0, 0.0, 3.895], [2.7545, 2.7545, 3.895], [2.7545, 0.0, 1.9475], [0.0, 2.7545, 1.9475], [2.7545, 0.0, 5.8425], [0.0, 2.7545, 5.8425]]}, "structure_after_relaxing_A": {"symbols": ["O", "O", "O", "O", "O", "O", "O", "O", "O", "O", "O", "O", "Ga", "Ga", "Ga", "Ga", "La", "La", "La", "La"], "cell": [[5.509, 0.0, 0.0], [0.0, 5.509, 0.0], [0.0, 0.0, 7.788001]], "positions": [[1.243878, 1.513764, 7.500747], [3.998378, 1.240736, 0.287254], [1.510622, 4.268264, 7.500747], [4.265122, 3.995236, 0.287254], [0.379071, 0.049131, 1.947], [2.375429, 2.803631, 1.947], [1.243878, 1.513764, 4.181254], [3.998378, 1.240736, 3.606747], [1.510622, 4.268264, 4.181254], [4.265122, 3.995236, 3.606747], [5.129929, -0.049131, 5.841001], [3.133571, 2.705369, 5.841001], [0.0, 0.0, 0.0], [2.7545, 2.7545, 0.0], [0.0, 0.0, 3.894], [2.7545, 2.7545, 3.894], [2.785178, -0.117727, 1.947], [-0.030678, 2.636773, 1.947], [2.723822, 0.117727, 5.841001], [0.030678, 2.872227, 5.841001]]}}, {"material": "NaNbO₃", "is_an_ordered_model_of_an_alloy": false, "strains_along_the_cell_vectors_in_the_plane_percent": [0.31, 0.31], "principal_strains_in_the_plane_percent": [0.31, 0.31], "strain_along_the_growth_percent": 0.02, "mean_bonds_A": {"Nb–O": 1.985}, "mean_B_O_B_angles_degrees": {"in the plane": 157.1, "across the plane": 157.2}, "electronic_permittivity_r2scan": 5.57, "share_of_exact_exchange": 0.179, "orbitals_of_the_edges_r2scan": {"valence": {"O 2p": 0.996}, "conduction": {"O 2p": 0.019, "Nb 4d": 0.981}}, "gap_eV": {"r²SCAN": 2.486, "HSE06": 3.395, "dielectric-dependent hybrid": 3.536, "that hybrid with spin–orbit coupling": 3.519}, "structure_before_relaxing_A": {"symbols": ["O", "O", "O", "O", "O", "O", "O", "O", "O", "O", "O", "O", "Nb", "Nb", "Nb", "Nb", "Na", "Na", "Na", "Na"], "cell": [[5.509, 0.0, 0.0], [0.0, 5.509, 0.0], [0.0, 0.0, 7.75261]], "positions": [[1.239525, 1.514975, -0.193812], [3.994025, 1.239525, 0.193812], [1.514975, 4.269475, -0.193812], [4.269475, 3.994025, 0.193812], [0.275455, 0.0, 1.938153], [2.479045, 2.7545, 1.938153], [1.239525, 1.514975, 4.070117], [3.994025, 1.239525, 3.682493], [1.514975, 4.269475, 4.070117], [4.269475, 3.994025, 3.682493], [-0.275455, 0.0, 5.814458], [3.029955, 2.7545, 5.814458], [0.0, 0.0, 0.0], [2.7545, 2.7545, 0.0], [0.0, 0.0, 3.876305], [2.7545, 2.7545, 3.876305], [2.7545, 0.0, 1.938153], [0.0, 2.7545, 1.938153], [2.7545, 0.0, 5.814458], [0.0, 2.7545, 5.814458]]}, "structure_after_relaxing_A": {"symbols": ["O", "O", "O", "O", "O", "O", "O", "O", "O", "O", "O", "O", "Nb", "Nb", "Nb", "Nb", "Na", "Na", "Na", "Na"], "cell": [[5.509, 0.0, 0.0], [0.0, 5.509, 0.0], [0.0, 0.0, 7.768712]], "positions": [[1.17741, 1.574717, 7.491407], [3.93191, 1.179783, 0.277305], [1.57709, 4.329217, 7.491407], [4.33159, 3.934283, 0.277305], [0.384688, 0.075164, 1.942178], [2.369812, 2.829664, 1.942178], [1.17741, 1.574717, 4.161661], [3.93191, 1.179783, 3.607051], [1.57709, 4.329217, 4.161661], [4.33159, 3.934283, 3.607051], [5.124312, -0.075164, 5.826534], [3.139188, 2.679336, 5.826534], [0.0, 0.0, -0.0], [2.7545, 2.7545, -0.0], [0.0, 0.0, 3.884356], [2.7545, 2.7545, 3.884356], [2.776226, -0.133184, 1.942178], [-0.021726, 2.621316, 1.942178], [2.732774, 0.133184, 5.826534], [0.021726, 2.887684, 5.826534]]}}], "superlattice": {"thicknesses_A": {"LaGaO₃": 21.4, "NaNbO₃": 25.2}, "atoms_held": [1, 3, 6, 8, 11, 14, 17, 20, 23, 26, 29, 31, 34, 36, 39, 42, 45, 48, 51, 53, 56, 59, 63, 66, 70, 73, 76, 79, 82, 85, 89, 92, 95, 98, 102, 105, 108, 111, 115, 118], "structure_before_relaxing_A": {"symbols": ["O", "O", "O", "O", "O", "O", "O", "O", "O", "O", "O", "O", "O", "O", "O", "O", "O", "O", "O", "O", "O", "O", "O", "O", "O", "O", "O", "O", "O", "O", "O", "O", "O", "Ga", "Ga", "Ga", "Ga", "Ga", "Ga", "Ga", "Ga", "Ga", "Ga", "Ga", "La", "La", "La", "La", "La", "La", "La", "La", "La", "La", "La", "O", "O", "O", "O", "O", "O", "O", "O", "O", "O", "O", "O", "O", "O", "O", "O", "O", "O", "O", "O", "O", "O", "O", "O", "O", "O", "O", "O", "O", "O", "O", "O", "O", "O", "O", "O", "O", "O", "O", "Nb", "Nb", "Nb", "Nb", "Nb", "Nb", "Nb", "Nb", "Nb", "Nb", "Nb", "Nb", "Nb", "Na", "Na", "Na", "Na", "Na", "Na", "Na", "Na", "Na", "Na", "Na", "Na", "Na"], "cell": [[5.509, 0.0, 0.0], [0.0, 5.509, 0.0], [0.0, 0.0, 46.665317]], "positions": [[1.243878, 1.513764, 46.378063], [1.243878, 1.513764, 7.500747], [1.243878, 1.513764, 15.288748], [3.998378, 1.240736, 8.075255], [3.998378, 1.240736, 15.863256], [1.510622, 4.268264, 46.378063], [1.510622, 4.268264, 7.500747], [1.510622, 4.268264, 15.288748], [4.265122, 3.995236, 8.075255], [4.265122, 3.995236, 15.863256], [0.379071, 0.049131, 1.947], [0.379071, 0.049131, 9.735001], [0.379071, 0.049131, 17.523002], [2.375429, 2.803631, 1.947], [2.375429, 2.803631, 9.735001], [2.375429, 2.803631, 17.523002], [1.243878, 1.513764, 4.181254], [1.243878, 1.513764, 11.969255], [1.243878, 1.513764, 19.757256], [3.998378, 1.240736, 3.606747], [3.998378, 1.240736, 11.394748], [3.998378, 1.240736, 19.182749], [1.510622, 4.268264, 4.181254], [1.510622, 4.268264, 11.969255], [1.510622, 4.268264, 19.757256], [4.265122, 3.995236, 3.606747], [4.265122, 3.995236, 11.394748], [4.265122, 3.995236, 19.182749], [5.129929, 5.459869, 5.841001], [5.129929, 5.459869, 13.629002], [3.133571, 2.705369, 5.841001], [3.133571, 2.705369, 13.629002], [3.133571, 2.705369, 21.417003], [0.0, 0.0, 0.0], [0.0, 0.0, 7.788001], [0.0, 0.0, 15.576002], [2.7545, 2.7545, 7.788001], [2.7545, 2.7545, 15.576002], [0.0, 0.0, 3.894], [0.0, 0.0, 11.682001], [0.0, 0.0, 19.470002], [2.7545, 2.7545, 3.894], [2.7545, 2.7545, 11.682001], [2.7545, 2.7545, 19.470002], [2.785178, 5.391273, 1.947], [2.785178, 5.391273, 9.735001], [2.785178, 5.391273, 17.523002], [5.478322, 2.636773, 1.947], [5.478322, 2.636773, 9.735001], [5.478322, 2.636773, 17.523002], [2.723822, 0.117727, 5.841001], [2.723822, 0.117727, 13.629002], [0.030678, 2.872227, 5.841001], [0.030678, 2.872227, 13.629002], [0.030678, 2.872227, 21.417003], [1.17741, 1.574717, 23.081876], [1.17741, 1.574717, 30.850588], [1.17741, 1.574717, 38.6193], [3.93191, 1.179783, 23.636486], [3.93191, 1.179783, 31.405198], [3.93191, 1.179783, 39.17391], [3.93191, 1.179783, 0.277305], [1.57709, 4.329217, 23.081876], [1.57709, 4.329217, 30.850588], [1.57709, 4.329217, 38.6193], [4.33159, 3.934283, 23.636486], [4.33159, 3.934283, 31.405198], [4.33159, 3.934283, 39.17391], [4.33159, 3.934283, 0.277305], [0.384688, 0.075164, 25.301359], [0.384688, 0.075164, 33.070071], [0.384688, 0.075164, 40.838783], [2.369812, 2.829664, 25.301359], [2.369812, 2.829664, 33.070071], [2.369812, 2.829664, 40.838783], [1.17741, 1.574717, 27.520842], [1.17741, 1.574717, 35.289554], [1.17741, 1.574717, 43.058266], [3.93191, 1.179783, 26.966232], [3.93191, 1.179783, 34.734944], [3.93191, 1.179783, 42.503656], [1.57709, 4.329217, 27.520842], [1.57709, 4.329217, 35.289554], [1.57709, 4.329217, 43.058266], [4.33159, 3.934283, 26.966232], [4.33159, 3.934283, 34.734944], [4.33159, 3.934283, 42.503656], [5.124312, 5.433836, 21.417003], [5.124312, 5.433836, 29.185715], [5.124312, 5.433836, 36.954427], [5.124312, 5.433836, 44.723139], [3.139188, 2.679336, 29.185715], [3.139188, 2.679336, 36.954427], [3.139188, 2.679336, 44.723139], [0.0, 0.0, 23.359181], [0.0, 0.0, 31.127893], [0.0, 0.0, 38.896605], [2.7545, 2.7545, 23.359181], [2.7545, 2.7545, 31.127893], [2.7545, 2.7545, 38.896605], [2.7545, 2.7545, -0.0], [0.0, 0.0, 27.243537], [0.0, 0.0, 35.012249], [0.0, 0.0, 42.780961], [2.7545, 2.7545, 27.243537], [2.7545, 2.7545, 35.012249], [2.7545, 2.7545, 42.780961], [2.776226, 5.375816, 25.301359], [2.776226, 5.375816, 33.070071], [2.776226, 5.375816, 40.838783], [5.487274, 2.621316, 25.301359], [5.487274, 2.621316, 33.070071], [5.487274, 2.621316, 40.838783], [2.732774, 0.133184, 21.417003], [2.732774, 0.133184, 29.185715], [2.732774, 0.133184, 36.954427], [2.732774, 0.133184, 44.723139], [0.021726, 2.887684, 29.185715], [0.021726, 2.887684, 36.954427], [0.021726, 2.887684, 44.723139]]}, "structure_after_relaxing_A": {"symbols": ["O", "O", "O", "O", "O", "O", "O", "O", "O", "O", "O", "O", "O", "O", "O", "O", "O", "O", "O", "O", "O", "O", "O", "O", "O", "O", "O", "O", "O", "O", "O", "O", "O", "Ga", "Ga", "Ga", "Ga", "Ga", "Ga", "Ga", "Ga", "Ga", "Ga", "Ga", "La", "La", "La", "La", "La", "La", "La", "La", "La", "La", "La", "O", "O", "O", "O", "O", "O", "O", "O", "O", "O", "O", "O", "O", "O", "O", "O", "O", "O", "O", "O", "O", "O", "O", "O", "O", "O", "O", "O", "O", "O", "O", "O", "O", "O", "O", "O", "O", "O", "O", "Nb", "Nb", "Nb", "Nb", "Nb", "Nb", "Nb", "Nb", "Nb", "Nb", "Nb", "Nb", "Nb", "Na", "Na", "Na", "Na", "Na", "Na", "Na", "Na", "Na", "Na", "Na", "Na", "Na"], "cell": [[5.509, 0.0, 0.0], [0.0, 5.509, 0.0], [0.0, 0.0, 46.665317]], "positions": [[1.248189, 1.525877, 46.465511], [1.243878, 1.513764, 7.500747], [1.221126, 1.533845, 15.299928], [3.998378, 1.240736, 8.075255], [3.976949, 1.217004, 15.863344], [1.52911, 4.285622, 46.470595], [1.510622, 4.268264, 7.500747], [1.523132, 4.279983, 15.285344], [4.265122, 3.995236, 8.075255], [4.277103, 3.980794, 15.838404], [0.373213, 0.053363, 1.951308], [0.379071, 0.049131, 9.735001], [0.365528, -0.013983, 17.503964], [2.391119, 2.794483, 1.961304], [2.375429, 2.803631, 9.735001], [2.407754, 2.789854, 17.505717], [1.253746, 1.509751, 4.184714], [1.243878, 1.513764, 11.969255], [1.37845, 1.338881, 19.666254], [4.008595, 1.263945, 3.623617], [3.998378, 1.240736, 11.394748], [4.189101, 1.402282, 19.184751], [1.499429, 4.262686, 4.183085], [1.510622, 4.268264, 11.969255], [1.315759, 4.040652, 19.695058], [4.246627, 4.014182, 3.619863], [4.265122, 3.995236, 11.394748], [4.138256, 4.093783, 19.226642], [5.130528, 5.462792, 5.842851], [5.129929, 5.459869, 13.629002], [3.132237, 2.71095, 5.849036], [3.133571, 2.705369, 13.629002], [3.061218, 2.647164, 21.465634], [-0.02163, -0.001066, -0.055114], [0.0, 0.0, 7.788001], [-0.004851, 0.001578, 15.573864], [2.7545, 2.7545, 7.788001], [2.76172, 2.759954, 15.573499], [-0.003393, 0.004444, 3.895528], [0.0, 0.0, 11.682001], [0.015571, -0.035708, 19.449779], [2.754106, 2.763124, 3.916339], [2.7545, 2.7545, 11.682001], [2.743501, 2.709769, 19.450109], [2.766857, 5.4214, 1.974788], [2.785178, 5.391273, 9.735001], [2.78208, 5.434982, 17.572122], [5.476174, 2.648299, 1.976736], [5.478322, 2.636773, 9.735001], [5.505892, 2.689774, 17.491057], [2.725047, 0.115543, 5.851058], [2.723822, 0.117727, 13.629002], [0.029085, 2.870762, 5.85163], [0.030678, 2.872227, 13.629002], [0.007139, 2.699414, 21.163984], [1.066347, 1.649815, 23.159181], [1.17741, 1.574717, 30.850588], [1.148778, 1.620333, 38.608236], [3.856192, 1.110446, 23.696341], [3.93191, 1.179783, 31.405198], [3.898974, 1.189926, 39.179472], [4.026759, 1.295597, 0.362913], [1.578797, 4.337598, 23.038144], [1.57709, 4.329217, 30.850588], [1.600007, 4.369282, 38.613188], [4.392291, 3.834972, 23.562901], [4.33159, 3.934283, 31.405198], [4.337836, 3.934434, 39.185944], [4.230455, 4.033014, 0.364707], [0.384126, 0.055706, 25.304774], [0.384688, 0.075164, 33.070071], [0.383382, 0.10701, 40.830554], [2.392635, 2.892114, 25.311126], [2.369812, 2.829664, 33.070071], [2.336432, 2.855033, 40.825829], [1.169596, 1.596669, 27.504125], [1.17741, 1.574717, 35.289554], [1.186256, 1.584928, 43.067899], [3.921118, 1.14692, 26.958261], [3.93191, 1.179783, 34.734944], [3.922949, 1.174664, 42.480445], [1.627677, 4.366151, 27.538985], [1.57709, 4.329217, 35.289554], [1.609433, 4.348217, 43.053866], [4.387054, 3.880133, 26.978698], [4.33159, 3.934283, 34.734944], [4.358854, 3.901885, 42.479776], [5.14621, 5.540376, 21.463883], [5.134293, 5.439434, 29.181953], [5.124312, 5.433836, 36.954427], [5.122911, 5.439725, 44.713291], [3.146899, 2.662429, 29.185982], [3.139188, 2.679336, 36.954427], [3.177399, 2.680024, 44.698673], [0.035533, -0.130152, 23.347992], [0.0, 0.0, 31.127893], [0.015794, -0.11853, 38.942573], [2.765163, 2.603785, 23.385681], [2.7545, 2.7545, 31.127893], [2.71928, 2.643837, 38.86141], [2.719908, 2.76481, -0.141507], [-0.130882, -0.03942, 27.217187], [0.0, 0.0, 35.012249], [-0.144904, -0.036777, 42.83389], [2.626411, 2.774058, 27.28103], [2.7545, 2.7545, 35.012249], [2.616196, 2.765824, 42.71796], [2.721091, 5.317802, 25.347742], [2.776226, 5.375816, 33.070071], [2.739646, 5.340439, 40.820964], [5.460891, 2.530192, 25.318644], [5.487274, 2.621316, 33.070071], [5.411397, 2.52478, 40.822656], [2.757115, -0.079563, 21.134856], [2.700261, 0.159645, 29.212271], [2.732774, 0.133184, 36.954427], [2.650254, 0.13342, 44.717225], [-0.022576, 2.867753, 29.204203], [0.021726, 2.887684, 36.954427], [-0.01092, 2.858815, 44.717507]]}}, "run_times": ["r²SCAN relaxation of a strained layer in the DFT code, 2 runs (20 atoms): 37 s each on 16 vCPUs (AMD EPYC).", "r²SCAN bands and permittivity of a strained layer in the DFT code (20 atoms): 237 s on 16 vCPUs (AMD EPYC).", "r²SCAN, HSE06, dielectric-dependent hybrid and spin–orbit levels of a strained layer in the DFT code, 2 runs (20 atoms): 81 to 123 s each on 16 vCPUs (AMD EPYC).", "r²SCAN relaxation of a strained layer in the DFT code, 2 runs (20 atoms): 18 to 26 s each on 16 vCPUs (AMD EPYC).", "r²SCAN bands and permittivity of a strained layer in the DFT code (20 atoms): 73 s on 16 vCPUs (Intel Xeon).", "r²SCAN relaxation of the superlattice (120 atoms): 564 s on 16 vCPUs (Intel Xeon)."]}